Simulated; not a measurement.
{"formula": "TaRh", "space_group": "P4/mmm", "property": "electric field gradients and quadrupole couplings", "method": {"name": "r²SCAN", "program": "dft", "known_error": "In our tests on 74 crystals, 83 quadrupole couplings of various elements lay typically 10% from the measured ones, and within 25% four times in five, though small ones can be far off."}, "notes": ["Spin–orbit coupling is left out, which can move the gradients at and beside Ta. In our tests it moved some heavy elements' by next to nothing, and Bi's in Bi₂Se₃ by over half."], "caution": "Some of these results are doubtful; see the notes after them.", "values": {"sites": null}, "structure": {"cell": {"a": 2.857, "c": 3.825}, "sites": [["Ta", "1a", 0, 0, 0], ["Rh", "1d", 0.5, 0.5, 0.5]], "relaxed_in": "r²SCAN", "starting_structure": "a calculated one, made by putting other elements into a structure from the Materials Project or the Crystallography Open Database and relaxing it with the learned potential PET-OMat"}, "ground_state": {"method": "r²SCAN", "program": "dft", "energy_above_hull_meV_per_atom": 23, "magnetic_order": "none"}, "notes_on_the_results": {"notes": ["The gradients are for atoms at rest. Vzz is the tensor's principal value of largest size, in 10²¹ V/m², and η its asymmetry. C_Q is the size of eQVzz/h, for ¹⁸¹Ta, which has spin 7/2 and Q = +3170 mb (Stone, IAEA, INDC(NDS)-0833, 2021). None is given as a value, since a gradient at Ta didn't settle.", "The gradient at Ta didn't settle, since its Vzz of about −0.21 changes by 0.13 on a coarser mesh of k-points.", "Vzz at other sites: Rh +1.67.", "At another element's site that isn't called unsure, a coarser mesh of k-points may change the gradient by up to a quarter, or by 0.04 × 10²¹ V/m² where it is small.", "The remaining notes are on the crystal's structure and ground state.", "Learned potentials relaxed some other structures of this formula and put them higher, and DFT didn't calculate them, so one may still be lower."]}, "run_times": {"this_property": ["r²SCAN single point with electric field gradients, 2 runs (2 atoms): 13 s (12,000 k-points) and 23 s (31,360 k-points) on 4 vCPUs (AMD EPYC)."]}}